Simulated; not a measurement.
{"step": "Mo(NH3)F4* → Mo(NH2)F4* + H*", "face": "β-Mo₂N(001)", "about": "Part of a network of reactions for the thermal atomic layer deposition of Mo2N on itself. The slab was cut from the crystal at rev-vdW-DF2's lattice (a = 4.244, c = 7.987 Å), and is 10.3 Å thick, with its lowest 67% of atoms held and Mo and N outermost. In rev-vdW-DF2 it had the lowest surface energy of 12 endings with the film's own formula, of 8 low-index faces that aren't polar, each in its smallest cell. In rev-vdW-DF2's tests of this slab with Cl, CO and an adatom, a finer k-mesh than the energies' moved an energy of adsorption by up to 0.03 eV (1.3%), a wider cell (where the site was the same) by 0.01 eV (0.4%), and more held layers by 0.01 eV (0.6%), where the percentages are of those energies' mean size. In rev-vdW-DF2 3.5% of the bulk crystal's phonon modes are imaginary, down to 125i cm⁻¹, so it may distort, though this slab didn't. By that functional's static energies this ending would take up more N wherever the film is stable, so a lone fragment here binds to a face that would probably be partly covered. Vibrations are taken on a rigid slab, so by the reduced mass the stretch of a bond to one of its N, other than H's, can be a quarter or more too low. The film is taken to be this form of the crystal, though it may grow in another, or be amorphous.", "method": "Plane-wave PAW DFT in our DFT code. rev-vdW-DF2 made the structures and vibrations, from starts that learned potentials proposed, and r²SCAN+rVV10, optB88-vdW and RPBE are single points on those structures. optB88-vdW is close kin to rev-vdW-DF2, so their agreement shows little, and RPBE has no dispersion, so it binds large fragments too weakly. A star marks what is adsorbed. Each fragment is alone in its cell on a clean face, where a film that grows is crowded and rough. Energies are electronic, with no zero-point energy unless they say so. The slab is Mo72N36, with its lowest 72 atoms held, in a cell of 1.08 nm² by 27.5 Å, with a dipole correction. Its k-mesh is 2×2 shifted for structures and 3×3 shifted for energies, which are extrapolated from a Gaussian smearing of 0.2 eV. Each energy had a search for lower electronic states. rev-vdW-DF2's also tested for a magnet, and the other methods have spin only where it found one. Wavenumbers are with the slab held still, so by the reduced mass the stretch of a bond to one of its atoms is too low, by up to about half where that atom is much the lighter. Reactants and products are each at their lowest found, and apart, from runs that aren't among those timed here. Atoms count as bonded within 1.22 times the sum of their covalent radii plus 0.1 Å, and hollows of different stacking aren't told apart.", "search": "The learned potential PET-MAD began 18 scans and 40 guesses with the bonds half made, and refined the lowest, which it also tried at 24 other places. Another learned potential climbed from 32 copies of the lowest tops. DFT tried 2 of the lowest paths, and a lower one may exist. Moves between sites and conformers are taken to be faster than the step. One calculator jumped between all these structures, which is the likely cause of any warning on its trajectory's energy.", "known_errors": ["Against 15 barriers of small molecules on Ru, Rh, Ir and NiAl, derived from measurements (three are those of functionals that match molecular beams, one of them RPBE), the mean absolute error was 0.41 eV (46% of the mean size) in rev-vdW-DF2, 0.50 (55%) in r²SCAN+rVV10, 0.35 (39%) in optB88-vdW and 0.16 (18%) in RPBE. On average rev-vdW-DF2 put the 7 from the gas 0.56 eV (77%) too low, the 5 splittings on the surface 0.29 eV (31%) too low and the 3 recombinations 0.28 eV (22%) too high. In rev-vdW-DF2, 29 differences between them of over 0.2 eV (0.87 on average) were 58% off, and 86% had the right sign. So rev-vdW-DF2 missed our pass mark (0.2 eV and 25%, with differences under 50% off and 85% right in sign). RPBE met it. Trends between faces are barely tested. No measured case had a halogen, a precursor or a large ligand, or was on Mo or a silicide.", "In all 26 whole reactions that were checked against tabulated enthalpies (of metal halides, carbonyls and RuO₄), all four methods put the way from the gaseous precursor to the film too far uphill, by a mean 1.6 to 1.9 eV a molecule (47% to 57% of the mean size). Their spread doesn't show this error, and how it's shared among the steps is unknown.", "A random 162 steps were searched again on PET-MAD alone, about three times as hard and from another seed. In rev-vdW-DF2 its top was over 0.1 eV lower (about 14% of a typical barrier) in 24, and that much higher in 11. Only 10 of the lower ones were converged saddles that lead to the products, and those were at most 0.5 eV lower.", "As a test of the program alone, VASP made r²SCAN+rVV10 single points on the same structures for 1099 steps of smaller fragments without spin. Its barriers differed from our DFT code's by a mean 0.004 eV (0.6% of their mean size), and by at most 0.03."], "outcome": "The top is a saddle that was converged on DFT's forces, with a negative curvature along its mode. DFT relaxations from its two sides gave the structures before and after it. Those could stop at 0.05 eV/Å, so either may be a shelf and no true minimum.", "top_above_the_reactants_eV": {"rev-vdW-DF2": 1.03, "r²SCAN+rVV10": 1.15, "optB88-vdW": 1.1, "RPBE": 1.18, "range": "0.15 eV, 13% of their mean size (0.12 eV without RPBE)"}, "reaction_energy_eV": {"rev-vdW-DF2": -0.46, "r²SCAN+rVV10": -0.4, "optB88-vdW": -0.38, "RPBE": -0.28, "range": "0.18 eV, 47% of their mean size (0.08 eV without RPBE)", "signs": "agree"}, "rates": {"about": "By transition-state theory, at kT/h over the highest in free energy of the top and the two sides, with no tunnelling, diffusion or count of equivalent paths. Where two fragments meet, a constant is per site, and is to be multiplied by both coverages. The adsorbate's atoms vibrate harmonically on a rigid slab, with imaginary modes and those under 50 cm⁻¹ raised to that, which understates the entropy of what is loosely bound.", "°C": [200, 300, 400], "forward": {"rev-vdW-DF2_zero_point_change_to_the_top_eV": -0.16, "rev-vdW-DF2_prefactor_over_the_top_at_300_°C_per_s": "8.1e+11", "log10_rate_constant_per_s": {"rev-vdW-DF2": [2.6, 4.2, 5.4], "r²SCAN+rVV10": [1.3, 3.2, 4.5], "optB88-vdW": [1.9, 3.6, 4.8], "RPBE": [1.0, 2.9, 4.3], "range": [1.6, 1.3, 1.1], "range_without_RPBE": [1.3, 1.0, 0.9]}}, "backward": {"rev-vdW-DF2_zero_point_change_to_the_top_eV": 0.02, "rev-vdW-DF2_prefactor_over_the_top_at_300_°C_per_s": "1.2e+13", "log10_rate_constant_per_s": {"rev-vdW-DF2": [-3.1, -0.2, 1.8], "r²SCAN+rVV10": [-3.7, -0.7, 1.3], "optB88-vdW": [-3.0, -0.1, 1.9], "RPBE": [-2.7, 0.1, 2.0], "range": [1.0, 0.8, 0.7], "range_without_RPBE": [0.7, 0.6, 0.6]}}}, "in_rev-vdW-DF2": {"apart": {"Mo(NH3)F4*": "Mo to 4 Mo; F to 1 Mo (×4)", "Mo(NH2)F4*": "Mo to 4 Mo; F to 1 Mo (×3); N to 1 Mo", "H*": "H to 4 Mo"}, "along_the_path": {"before": {"eV_against_the_top_on_the_structures_mesh": -0.27, "parting_N6–H7_Å": 1.04, "bonded": "Mo to 4 Mo; F to 1 Mo (×3); N to 1 Mo"}, "top": {"eV_against_the_top_on_the_structures_mesh": 0.0, "parting_N6–H7_Å": 1.34, "bonded": "Mo to 4 Mo; F to 1 Mo (×3); N to 1 Mo; H to 1 Mo"}, "after": {"eV_against_the_top_on_the_structures_mesh": -1.45, "parting_N6–H7_Å": 2.92, "bonded": "Mo to 4 Mo; F to 1 Mo (×3); N to 1 Mo; H to 4 Mo"}}, "at_the_top": {"bonds_to_the_slab_Å": {"Mo1–Mo(s)": [2.8, 2.81, 2.82, 2.91], "F2–Mo(s)": [2.09], "F3–Mo(s)": [2.09], "F4–Mo(s)": [2.09], "N6–Mo(s)": [2.25], "H7–Mo(s)": [1.9]}, "own_bonds_Å": {"Mo1–F2": 2.05, "Mo1–F3": 2.06, "Mo1–F4": 2.06, "Mo1–F5": 1.93, "Mo1–N6": 2.17, "N6–H7": 1.34, "N6–H8": 1.03, "N6–H9": 1.03}, "bader_charge_e": -1.21, "bader_charges_e": {"Mo1": 1.65, "F2": -0.67, "F3": -0.67, "F4": -0.68, "F5": -0.64, "N6": -1.07, "H7": 0.06, "H8": 0.4, "H9": 0.4}, "work_function_eV": {"clean": 4.15, "with_it": 4.83}, "d_band_centre_of_the_bonded_atoms_when_clean_eV": -0.3, "moment_of_the_cell_μB": 0.98, "largest_move_of_a_slab_atom_Å": 0.13, "wavenumbers_cm-1": "1162i 91 94 125 160 168 176 182 210 215 350 357 366 375 425 447 454 473 519 580 674 929 1118 1441 1524 3314 3392", "structure_Å": "Mo1 0.00 0.00 1.70; F2 1.44 -1.45 1.88; F3 1.47 1.43 1.81; F4 -1.44 1.46 1.88; F5 -0.01 0.00 3.63; N6 -1.59 -1.44 2.01; H7 -2.47 -2.08 1.24; H8 -2.28 -0.94 2.58; H9 -1.22 -2.22 2.57; Mo(s) 1.52 1.50 -0.28; Mo(s) -1.46 -1.45 -0.23; Mo(s) -1.40 1.49 -0.22; Mo(s) 1.47 -1.45 -0.21"}}, "doubts": ["Some of these results are doubtful; see the notes after them."], "notes_on_the_results": {"doubts": ["Mo(NH3)F4* has a moment in r²SCAN+rVV10 that differs from rev-vdW-DF2's by over 2 μB, so that energy may include the slab's own magnetism.", "Mo(NH2)F4* has a moment in r²SCAN+rVV10 that differs from rev-vdW-DF2's by over 2 μB, so that energy may include the slab's own magnetism.", "The top has a moment in r²SCAN+rVV10 that differs from rev-vdW-DF2's by over 2 μB, so that energy may include the slab's own magnetism."]}, "run_times": ["a search for a fragment's poses with the learned potential PET-MAD (117 atoms): 941 s on 16 vCPUs (Intel Xeon).", "a search for a step's saddles with the learned potential PET-MAD (117 atoms): 624 s on 16 vCPUs (Intel Xeon).", "rev-vdW-DF2 search for a saddle and its ends in our DFT code, with the learned potential PET-MAD choosing the steps (117 atoms): 2,289 s on 16 vCPUs (Intel Xeon).", "rev-vdW-DF2 relaxation of a slab in our DFT code (108 atoms): 56 s on 16 vCPUs (AMD EPYC).", "rev-vdW-DF2 single point on a slab in our DFT code, with a search for lower electronic states, 2 runs (108 atoms): 31 to 1,487 s each on 16 vCPUs (AMD EPYC, Intel Xeon).", "r²SCAN+rVV10 single point on a slab in our DFT code, with a search for lower electronic states (108 atoms): 227 s on 16 vCPUs (AMD EPYC).", "optB88-vdW single point on a slab in our DFT code, with a search for lower electronic states (108 atoms): 95 s on 16 vCPUs (Intel Xeon).", "RPBE single point on a slab in our DFT code, with a search for lower electronic states (108 atoms): 122 s on 16 vCPUs (Intel Xeon).", "searches for saddles and their ends with a learned potential, and not DFT (117 atoms): 23 s on one shared H100.", "rev-vdW-DF2 single point on a slab in our DFT code, with a search for lower electronic states (117 atoms): 1,538 s on 32 vCPUs (Intel Xeon).", "r²SCAN+rVV10 single point on a slab in our DFT code, with a search for lower electronic states (117 atoms): 2,733 s on 32 vCPUs (Intel Xeon).", "optB88-vdW single point on a slab in our DFT code, with a search for lower electronic states (117 atoms): 233 s on 32 vCPUs (AMD EPYC).", "RPBE single point on a slab in our DFT code, with a search for lower electronic states (117 atoms): 529 s on 32 vCPUs (Intel Xeon).", "rev-vdW-DF2 force constants of an adsorbate by finite differences in our DFT code, 2 runs (117 atoms): 914 to 2,221 s each on 16 vCPUs (AMD EPYC, Intel Xeon)."]}